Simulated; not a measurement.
{"formula": "Ba4As2IBr", "space_group": "P2/m", "property": "effective masses", "method": {"name": "r²SCAN+rVV10 without spin–orbit coupling or phonons, as the bare bands' conductivity masses, averaged over each edge's carriers at 300 K", "program": "The DFT code and BoltzTraP2 26.3.1", "known_error": "We have no test on bands as narrow as its holes', whose masses depend strongly on the functional, and whose real carriers often hop as small polarons, while in our tests the electrons' masses of 12 semiconductors were 8% off HSE06's."}, "notes": ["A carrier's mass is the harmonic mean over directions.", "The distance to the next band is the least at one k-point, among the states within 0.1 eV of the edge.", "Spin–orbit coupling on its heavy atoms can change the masses markedly.", "Coordinates of k are in the reciprocal axes of the conventional cell.", "The remaining notes are on the crystal's structure and ground state.", "The gap in r²SCAN+rVV10 is typically 20 to 30% too narrow, by our tests."], "structure": {"cell": {"a": 8.293, "b": 4.787, "c": 8.476, "beta": 109.05}, "sites": [["Ba", "2m", 0.2664, 0, 0.7892], ["Ba", "2n", 0.2413, 0.5, 0.2137], ["As", "1a", 0, 0, 0], ["As", "1e", 0.5, 0.5, 0], ["I", "1f", 0, 0.5, 0.5], ["Br", "1g", 0.5, 0, 0.5]], "relaxed_in": "r²SCAN+rVV10", "starting_structure": "a calculated one from the Alexandria database"}, "values": {"electron_mass_mₑ": 0.47, "electron_masses_by_direction_mₑ": {"at 5° from c": 0.46, "across that direction": 0.47}, "electron_density_of_states_mass_mₑ": 0.89, "effective_density_of_conduction_states_at_300_K_per_cm3": 2.1e+19, "conduction_bottom_at": "zone-boundary point k = (0.5, 0.5, −0.5)", "distance_to_the_next_conduction_band_eV": 0.01, "hole_mass_mₑ": 3.5, "hole_masses_by_direction_mₑ": {"along b": 1.7, "at 3° from the normal to the bc plane": 5.9, "at 3° from c": 12}, "hole_density_of_states_mass_mₑ": 5.8, "effective_density_of_valence_states_at_300_K_per_cm3": 3.5e+20, "valence_top_at": "Γ", "distance_to_the_next_valence_band_eV": 0.01}, "ground_state": {"method": "r²SCAN+rVV10", "program": "dft", "energy_above_hull_meV_per_atom": 7, "magnetic_order": "none"}, "notes_on_the_results": {"notes": ["The conduction band comes within 0.02 eV of its bottom at Γ too."]}, "run_times": {"this_property": ["r²SCAN+rVV10 single point with band energies, 6 runs (8 atoms, 32 k-points): from 7 s (bands at 52 k-points) to 35 s (bands at 259 k-points) on 16 vCPUs, summing to 2.0 min.", "BoltzTraP2, band interpolation and Boltzmann transport (8 atoms, 6 bands, 812 irreducible k-points): 25 s on 4 vCPUs (Intel Xeon).", "Together these used 34 vCPU-minutes."]}}